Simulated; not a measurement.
{"reaction": "YCp2(CF3) → YCp2 + CF3", "what": "Loss of CF3 from bis(cyclopentadienyl)(trifluoromethyl)yttrium as a radical, in the gas", "ligands": {"Cp": "cyclopentadienyl", "CF3": "trifluoromethyl"}, "about": "Each species is calculated as one uncharged molecule in vacuum, in its lowest form found, whatever its form in a real solid, liquid or vapour. Molecules are chosen to fill series, and some have never been made.", "series": ["Loss of CF3 from MCp2(CF3) as a radical, in the gas", "Loss of X from YCp2X as a radical, in the gas", "Loss of CF3 from Y(CF3)Z2 as a radical, in the gas"], "method": {"program": "The DFT code, in Gaussian basis sets, with all electrons and scalar relativity (X2C).", "structures": "Shapes, conformers and spins were searched with the learned potential OrbMol-v2. The lowest few of each spin were then relaxed in PBE0-D3(BJ), which also gave the harmonic vibrations. That used x2c-TZVPPall on C and H, and the energies' basis on other atoms.", "energies": "Single points on those structures, each with a search for lower electronic states, in x2c-TZVPPall (quadruple zeta from K on) with added diffuse functions, and with no counterpoise correction. Open shells are unrestricted, and so is a singlet where that lowers it. Each species has the spin that is lowest in ωB97M-V, which is the main method. ωB97M(2) is a double hybrid. Its second-order term can fail badly for a partly filled d shell, above all in the first row.", "CCSD(T)": "On restricted Hartree–Fock orbitals, in x2c-TZVPPall, plus MP2's change on going to x2c-QZVPPall with added diffuse functions. Hf to Hg instead have cc-pwCVTZ-PP and cc-pwCVQZ-PP, with core potentials. The valence is correlated, with any shells just under it, and the rest is frozen. It isn't extrapolated to a complete basis.", "thermal_terms": "An ideal gas at 1 bar, of rigid rotors with PBE0-D3(BJ)'s unscaled harmonic vibrations. The entropy of modes under about 100 cm⁻¹ is damped by Grimme's formula. Only one conformer counts, so entropies and free energies of floppy molecules are rough. All the methods share these terms, and the spin–orbit shift.", "charges_and_bond_orders": "Intrinsic charges and spin populations come from the DFT code's own form of intrinsic atomic orbitals, and bond orders are Wiberg–Mayer indices in similar orbitals.", "spin_orbit_coupling": "Its shift is that of self-consistent two-component PBE0, in a triple-zeta basis with spin–orbit core potentials on heavy atoms. A light degenerate radical has its first-order lowering instead, and a free F, Cl or Br atom has its hydride's shift plus that lowering (an atom's from the DFT code's built-in PBE atom)."}, "check_against_measurements": "This reaction counts as unchecked, as the check had too few cases like it. On 30 measured transition metals' bond enthalpies (nearly all to F, Cl or methyl, and none of them to Zr or Hf), ωB97M-V is off by a mean of 18 kJ/mol (4.8%), and passes the marks that were set beforehand.", "check_of_the_search": "Of 139 random reactions that were searched again, with 2.5 times the effort and other random starts, 0 of 263 species and 2 of 32 saddles came out over 4 kJ/mol lower. The largest fall in a barrier was 41 kJ/mol (13%). The reaction enthalpies moved by a mean of 0.1 kJ/mol (0.04%). That leaves out 1 whose repeat hadn't ended.", "doubts": ["Some of these results are doubtful; see the notes after them."], "products_less_reactants": {"enthalpy_at_298_K_kJ_per_mol": {"ωB97M-V": 381.9, "PBE0-D3(BJ)": 338.7, "r²SCAN-D4": 347.3, "ωB97M(2)": 364.6, "CCSD(T)": 370.0}, "agreement": "The 5 values agree on its sign. They span 43 kJ/mol, or 11% of ωB97M-V's.", "its_parts_kJ_per_mol": {"ωB97M-V electronic energy": 383.6, "spin–orbit shift": 0.0, "PBE0-D3(BJ) zero-point energy": -0.1, "heating to 298 K": -1.6}, "PBE0-D3(BJ)_entropy_at_298_K_J_per_mol_K": 172, "ωB97M-V_Gibbs_energy_at_1_bar_kJ_per_mol": {"298 K": 331, "500 K": 294, "700 K": 259}, "D3(BJ)_dispersion's_part_of_PBE0's_value_kJ_per_mol": 12.2}, "the_broken_bond_in_PBE0-D3(BJ)": {"ligand": "CF3", "distances_Å": {"Y–C": 2.413}, "bond_order": 0.54, "relaxed_force_constant_N_per_m": 130, "ligand's_intrinsic_charge_e": -0.47, "ligand's_Bader_charge_e": -0.78, "electronic_energy_to_part_the_unrelaxed_fragments_kJ_per_mol": 457, "their_relaxation_afterwards_kJ_per_mol": {"the rest": 0, "the ligand": -116}}, "ceilings_on_the_rate": {"method": "A rough ceiling, as no path was searched: the equilibrium constant, times the rate at which the two products would rejoin if every collision of hard spheres 5 Å across did so, and at most kT/h. A barrier to rejoining, a change of spin or the need to line up makes the real rate lower, perhaps by powers of ten. It's the forward rate alone, in the high-pressure limit, so a small molecule at a reactor's pressure can be far slower, and a surface far faster. The rates aren't checked against measurements, and an error of 10 kJ/mol changes one 8-fold at 300 °C. The methods share their entropies, whose error can be tenfold too, and isn't in the spread.", "200 °C": {"log10_of_the_rate_per_s": {"ωB97M-V": -23.3, "PBE0-D3(BJ)": -18.5, "r²SCAN-D4": -19.5, "ωB97M(2)": -21.4, "CCSD(T)": -22.0}, "spread_across_methods_in_powers_of_ten": 4.8, "in_ωB97M-V": {"set_by": "the products' parting", "ΔH_kJ_per_mol": 378, "log10_of_the_prefactor_of_exp(−ΔH/RT)_per_s": 18.5}}, "300 °C": {"log10_of_the_rate_per_s": {"ωB97M-V": -15.9, "PBE0-D3(BJ)": -12.0, "r²SCAN-D4": -12.8, "ωB97M(2)": -14.4, "CCSD(T)": -14.9}, "spread_across_methods_in_powers_of_ten": 3.9, "in_ωB97M-V": {"set_by": "the products' parting", "ΔH_kJ_per_mol": 376, "log10_of_the_prefactor_of_exp(−ΔH/RT)_per_s": 18.4}}, "400 °C": {"log10_of_the_rate_per_s": {"ωB97M-V": -10.8, "PBE0-D3(BJ)": -7.4, "r²SCAN-D4": -8.1, "ωB97M(2)": -9.5, "CCSD(T)": -9.9}, "spread_across_methods_in_powers_of_ten": 3.4, "in_ωB97M-V": {"set_by": "the products' parting", "ΔH_kJ_per_mol": 375, "log10_of_the_prefactor_of_exp(−ΔH/RT)_per_s": 18.3}}}, "species": [{"species": "YCp2(CF3)", "name": "bis(cyclopentadienyl)(trifluoromethyl)yttrium", "formula": "C11H10F3Y", "spin": "singlet", "starts_relaxed": {"by the learned potential": 32, "by DFT, until clearly higher": 4}, "in_PBE0-D3(BJ)": {"bonds_to_the_centre": [{"ligand": "Cp", "count": 2, "binds": "by 5 of its 5 possible donor atoms", "distances_Å": {"Y–C": [2.609, 2.616, 2.616, 2.618, 2.622]}, "sum_of_those_bonds'_orders": 1.07, "ligand's_intrinsic_charge_e": -0.38}, {"ligand": "CF3", "count": 1, "distances_Å": {"Y–C": 2.413}, "bond_order": 0.54, "relaxed_force_constant_N_per_m": 130, "ligand's_intrinsic_charge_e": -0.47}], "angles_degrees": {"C–Y–Cp": [110, 111], "Cp–Y–Cp": [135]}, "centre's_charge_e": {"intrinsic": 1.23, "Bader": 2.0}, "dipole_moment_D": 2.95, "highest_filled_level_eV": -6.94, "orbital_gap_eV": 5.57, "zero_point_energy_kJ_per_mol": 471.4, "entropy_at_298_K_J_per_mol_K": 517, "strongest_harmonic_infrared_bands_[cm⁻¹,km/mol]": [[802, 351], [807, 66], [1040, 66], [1113, 202], [1220, 212]], "atoms_Å": "Y 0.000 0.000 0.000; C -0.008 -1.810 -1.889; C -0.573 -0.651 -2.461; C -1.819 -0.420 -1.835; C -2.018 -1.429 -0.873; C -0.896 -2.286 -0.903; H 0.936 -2.257 -2.162; H -0.143 -0.064 -3.260; H -2.503 0.387 -2.055; H -2.874 -1.525 -0.223; H -0.755 -3.165 -0.292; C 1.869 1.340 1.267; C 2.179 1.450 -0.105; C 2.539 0.169 -0.576; C 2.447 -0.733 0.505; C 2.035 -0.007 1.644; H 1.547 2.142 1.914; H 2.165 2.360 -0.688; H 2.846 -0.074 -1.583; H 2.675 -1.788 0.471; H 1.874 -0.410 2.633; F -2.696 0.050 2.068; C -1.398 0.312 1.941; F -1.041 0.905 3.077; F -1.418 1.536 0.940"}}, {"species": "YCp2", "name": "bis(cyclopentadienyl)yttrium", "formula": "C10H10Y", "spin": "doublet", "⟨S²⟩_in_ωB97M-V": 0.751, "starts_relaxed": {"by the learned potential": 32, "by DFT, until clearly higher": 3}, "in_PBE0-D3(BJ)": {"bonds_to_the_centre": [{"ligand": "Cp", "count": 2, "binds": "by 5 of its 5 possible donor atoms", "distances_Å": {"Y–C": [2.611, 2.612, 2.614, 2.622, 2.627]}, "sum_of_those_bonds'_orders": 1.11, "ligand's_intrinsic_charge_e": -0.4}], "angles_degrees": {"Cp–Y–Cp": [136]}, "centre's_charge_e": {"intrinsic": 0.79, "Bader": 1.38}, "centre's_intrinsic_spin_population": 0.97, "dipole_moment_D": 0.14, "highest_filled_level_eV": -3.43, "orbital_gap_eV": 1.95, "zero_point_energy_kJ_per_mol": 439.0, "entropy_at_298_K_J_per_mol_K": 425, "strongest_harmonic_infrared_bands_[cm⁻¹,km/mol]": [[788, 168], [795, 180], [851, 52], [1038, 49], [3229, 101]], "atoms_Å": "Y 0.000 0.000 0.000; C 0.299 0.209 -2.585; C 0.656 -1.117 -2.268; C 1.850 -1.074 -1.516; C 2.226 0.276 -1.367; C 1.263 1.071 -2.023; H -0.562 0.514 -3.163; H 0.127 -2.008 -2.573; H 2.388 -1.929 -1.133; H 3.102 0.641 -0.851; H 1.276 2.148 -2.100; C -2.515 0.608 -0.362; C -2.476 -0.087 0.864; C -1.775 0.711 1.792; C -1.385 1.902 1.142; C -1.846 1.837 -0.189; H -2.990 0.266 -1.269; H -2.919 -1.052 1.060; H -1.582 0.462 2.825; H -0.852 2.728 1.589; H -1.716 2.599 -0.943"}}, {"species": "CF3", "name": "trifluoromethyl radical", "formula": "CF3", "smiles": "F[C](F)F", "spin": "doublet", "⟨S²⟩_in_ωB97M-V": 0.752}], "notes_on_the_results": {"doubts": ["The DFT code warned of YCp2 in CCSD(T) (large singles), so that method's value is less sure."]}, "run_times": ["search over shapes, conformers and spins, with the learned potential OrbMol-v2, 3 runs (4 to 25 atoms): 13 to 242 s each on 4 vCPUs (AMD EPYC).", "PBE0-D3(BJ) relaxations and vibrations, in the DFT code (25 atoms): 1,242 s on 16 vCPUs (Intel Xeon).", "single points in four functionals, with PBE0's charges and bond orders, in the DFT code (25 atoms): 213 s on 16 vCPUs (AMD EPYC).", "PBE0-D3(BJ) relaxations and vibrations, in the DFT code (21 atoms): 814 s on 8 vCPUs (AMD EPYC).", "single points in four functionals, with PBE0's charges and bond orders, in the DFT code (21 atoms): 491 s on 8 vCPUs (AMD EPYC).", "PBE0-D3(BJ) relaxations and vibrations, in the DFT code (4 atoms): 25 s on 4 vCPUs (AMD EPYC).", "single points in four functionals, with PBE0's charges and bond orders, in the DFT code (4 atoms): 10 s on 4 vCPUs (AMD EPYC).", "PBE0 single points without and with spin–orbit coupling, in the DFT code, 2 runs (21 to 25 atoms): 68 to 301 s each on 8 vCPUs (AMD EPYC).", "CCSD(T) in a triple-zeta basis, and MP2 in a quadruple-zeta one, in the DFT code, 2 runs (21 to 25 atoms): 69 to 146 s each on one H200.", "PBE0 single points without and with spin–orbit coupling, in the DFT code (4 atoms): 5 s on 4 vCPUs (AMD EPYC).", "CCSD(T) in a triple-zeta basis, and MP2 in a quadruple-zeta one, in the DFT code (4 atoms): 17 s on 4 vCPUs (AMD EPYC).", "PBE0-D3(BJ) single points of the two unrelaxed fragments, in the DFT code (21 atoms): 40 s on 8 vCPUs (AMD EPYC)."]}